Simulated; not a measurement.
{"step": "CH3CH(CH3)OH* → CH3CH(CH3)O* + H*", "covered_by": "CO*, 8 in the cell, or 7.8 a nm²", "face": "Ir(111)", "about": "Part of a network of reactions for the thermal atomic layer deposition of Ir on itself. The slab was cut from the crystal at rev-vdW-DF2's lattice (a = 3.859 Å), and is 11.1 Å thick, with its lowest 67% of atoms held. In rev-vdW-DF2's tests of this slab with Cl, CO and an adatom, a finer k-mesh than the energies' moved an energy of adsorption by up to 0.02 eV (1.0%), a wider cell (where the site was the same) by 0.05 eV (2.3%), and more held layers by 0.06 eV (2.9%), where the percentages are of those energies' mean size.", "method": "Plane-wave PAW DFT in our DFT code. rev-vdW-DF2 made the structures and vibrations, from starts that learned potentials proposed, and r²SCAN+rVV10, optB88-vdW and RPBE are single points on those structures. optB88-vdW is close kin to rev-vdW-DF2, so their agreement shows little. RPBE has no dispersion, so it binds large fragments too weakly, to the slab and to each other. A star marks what is adsorbed. Energies are electronic, with no zero-point energy unless they say so. PET-MAD ran with D3 dispersion. The slab is Ir96, with its lowest 64 atoms held, in a cell of 1.03 nm² by 30 Å, with a dipole correction. Its k-mesh is 2×2 shifted for structures and 3×3 shifted for energies, which are extrapolated from a Gaussian smearing of 0.2 eV. Each energy had a search for lower electronic states. rev-vdW-DF2's also tested for a magnet, and the other methods have spin only where it found one. In a bond or a structure the slab's atoms are marked (s) and the layer's (l), and z is from the slab's highest atom under the layer alone. Atoms count as bonded within 1.22 times the sum of their covalent radii plus 0.1 Å, and hollows of different stacking aren't told apart. Wavenumbers are with the slab held still, so by the reduced mass the stretch of a bond to one of its atoms is too low, by up to about half where that atom is much the lighter. The layer is held still too, so the stretch of a heavy atom's bond to one of its light atoms can be several times too low. The layer's copies are spectators, and whatever the equation names is added to them. Every structure has that same count, which stay whole on the slab but are arranged anew, and its energy is taken against the layer alone, as its own search arranged it, which needn't be the lowest way. What is added can squeeze the spectators into the rest of a small cell, which can cost more than on a wide face at this coverage. Only a metal atom that is added, bare or in a complex, may bond to spectators, and not if one of its ligands is their like. Any other bond to one counts as another species, and so as another step. Whether such a layer would form, or last at a process's temperature, isn't tested here. Each reactant and product is at its lowest found, in a cell of its own with the whole layer.", "the_layer_alone_in_rev-vdW-DF2": {"copies_by_their_bonds": {"C to 1 Ir": 8}}, "search": "The learned potential PET-MAD began 18 scans and 40 guesses with the bonds half made, tried tops in 64 further arrangements of the spectators, and refined the lowest. DFT tried 3 of its lowest paths, and a lower one may exist. Moves between sites, of the spectators too, are taken to be faster than the step.", "known_errors": ["Against 15 barriers of small molecules on Ru, Rh, Ir and NiAl, derived from measurements (three are those of functionals that match molecular beams, one of them RPBE), the mean absolute error was 0.41 eV (46% of the mean size) in rev-vdW-DF2, 0.50 (55%) in r²SCAN+rVV10, 0.35 (39%) in optB88-vdW and 0.16 (18%) in RPBE. On average rev-vdW-DF2 put the 7 from the gas 0.56 eV (77%) too low, the 5 splittings on the surface 0.29 eV (31%) too low and the 3 recombinations 0.28 eV (22%) too high. In rev-vdW-DF2, 29 differences between them of over 0.2 eV (0.87 on average) were 58% off, and 86% had the right sign. So rev-vdW-DF2 missed our pass mark (0.2 eV and 25%, with differences under 50% off and 85% right in sign). RPBE met it. Trends between faces are barely tested. No measured case had a halogen, a precursor or a large ligand, or was on Mo or a silicide.", "That check is of clean faces. Among spectators only two values were checked, water's binding among O on Ru and CO's barrier to burning among O on Rh (with 0.44 of a layer, against the measured 0.5), and the mean absolute error was 0.18 eV (20% of the mean size) in rev-vdW-DF2, 0.33 (37%) in r²SCAN+rVV10, 0.18 (21%) in optB88-vdW and 0.27 (30%) in RPBE. These are too few for a pass.", "A lower arrangement may exist. A fragment that is no step's reactant has seldom had such a start.", "Of 161 random states and tops on covered faces, a search twice as long from another seed found one lower by over 0.1 eV for 29 (18%), by 1.12 eV at most, and only a higher one for 25. It found one for 1 of the 2 that had none.", "In 14 random cases with no spin in the narrower cells, VASP's r²SCAN+rVV10 gave the saddles' heights over their two ends within 0.008 eV of this program's on average (1.0% of their mean size), and 0.04 eV at worst."], "outcome": "The top is a saddle that was converged on DFT's forces, with a negative curvature along its mode. DFT relaxations from its two sides gave the structures before and after it. Those could stop at 0.05 eV/Å, so either may be a shelf and no true minimum.", "top_above_the_reactants_eV": {"covered": {"rev-vdW-DF2": 0.77, "r²SCAN+rVV10": 0.82, "optB88-vdW": 0.81, "RPBE": 0.99, "range": "0.22 eV, 26% of their mean size (0.05 eV without RPBE)"}, "clean": {"rev-vdW-DF2": 0.71, "r²SCAN+rVV10": 0.75, "optB88-vdW": 0.75, "RPBE": 0.9}}, "top_above_the_free_molecule_eV": {"covered": {"rev-vdW-DF2": 0.26, "r²SCAN+rVV10": 0.03, "optB88-vdW": 0.19, "RPBE": 1.98, "range": "1.95 eV, 317% of their mean size (0.23 eV without RPBE)", "signs": "too near zero to tell"}, "clean": {"rev-vdW-DF2": -0.16, "r²SCAN+rVV10": -0.34, "optB88-vdW": -0.16, "RPBE": 0.93}}, "rise_of_the_top_from_the_clean_face_eV": {"rev-vdW-DF2": 0.42, "r²SCAN+rVV10": 0.37, "optB88-vdW": 0.35, "RPBE": 1.05, "range": "0.70 eV, 128% of their mean size (0.07 eV without RPBE)", "signs": "agree"}, "rates": {"about": "By transition-state theory, at kT/h over the highest in free energy of the top and the two sides, with no tunnelling, diffusion or count of equivalent paths. Where two fragments meet, a constant is per site, and is to be multiplied by both coverages. The adsorbate's atoms vibrate harmonically on a rigid slab, with imaginary modes and those under 50 cm⁻¹ raised to that, which understates the entropy of what is loosely bound. They leave out the layer's own vibrations and the entropy of its arrangements. The products apart have no energy here, so no rise to them is counted.", "°C": [200, 300, 400], "forward": {"rev-vdW-DF2_zero_point_change_to_the_top_eV": -0.19, "rev-vdW-DF2_prefactor_over_the_top_at_300_°C_per_s": "2.1e+12", "log10_rate_constant_per_s": {"rev-vdW-DF2": [6.1, 7.2, 8.0], "r²SCAN+rVV10": [5.5, 6.7, 7.6], "optB88-vdW": [5.6, 6.8, 7.7], "RPBE": [3.8, 5.3, 6.4], "range": [2.3, 1.9, 1.6], "range_without_RPBE": [0.6, 0.5, 0.4]}}, "from_the_gas": {"about": "Of an ideal gas that is trapped at every collision, and then either leaves or takes this step, on 15 sites a nm². It assumes a free way to where the path begins, which may be a ready hole in the layer, so the real chance may be orders of magnitude lower.", "collisions_per_site_and_s_at_10_Pa": [10000.0, 9500.0, 8700.0], "log10_chance_per_collision_if_the_way_in_is_free": {"rev-vdW-DF2": [-6.8, -6.5, -6.2], "r²SCAN+rVV10": [-4.4, -4.5, -4.5], "optB88-vdW": [-6.0, -5.8, -5.6], "RPBE": [-25.2, -21.6, -19.1], "range": [20.8, 17.1, 14.6], "range_without_RPBE": [2.4, 2.0, 1.7]}}}, "in_rev-vdW-DF2": {"apart": {"CH3CH(CH3)OH*": "O to 1 Ir", "H*": "H to 1 Ir"}, "along_the_path": {"before": {"eV_against_the_top_on_the_structures_mesh": -0.78, "parting_O11–H12_Å": 0.98, "bonded": "O to 1 Ir"}, "top": {"eV_against_the_top_on_the_structures_mesh": 0.0, "parting_O11–H12_Å": 1.54, "bonded": "O to 1 Ir; H to 1 Ir"}, "after": {"eV_against_the_top_on_the_structures_mesh": -0.24, "parting_O11–H12_Å": 2.6, "bonded": "O to 1 Ir; H to 1 Ir"}}, "at_the_top": {"bonds_to_the_slab_Å": {"O11–Ir(s)": [2.08], "H12–Ir(s)": [1.68]}, "own_bonds_Å": {"C1–C5": 1.52, "C5–C7": 1.51, "C5–O11": 1.44}, "bader_charge_e": -0.16, "bader_charges_e": {"C1": 0.03, "C5": 0.47, "C7": 0.02, "O11": -0.91}, "work_function_eV": {"the_layer_alone": 6.23, "with_it": 5.77}, "wavenumbers_cm-1": "629i 90 99 150 178 232 252 267 301 397 462 549 687 816 895 907 925 1066 1119 1139 1255 1296 1340 1360 1395 1410 1418 1432 1446 2684 2848 2958 2992 3022 3039 3048", "to_the_nearest_spectators_Å": ["H4–O(l) 2.58", "H10–O(l) 2.60", "H8–C(l) 2.62"], "structure_Å": "C1 0.00 0.00 4.03; H2 0.77 0.33 4.75; H3 -0.99 0.08 4.50; H4 0.18 -1.05 3.79; C5 0.05 0.88 2.79; H6 1.08 0.82 2.33; C7 -0.28 2.32 3.08; H8 -0.14 2.93 2.17; H9 -1.33 2.42 3.40; H10 0.37 2.73 3.87; O11 -0.88 0.32 1.85; H12 -0.19 -0.93 1.25; Ir(s) -1.00 0.85 -0.16; Ir(s) 0.32 -1.51 -0.25; O(l) 2.53 -1.70 2.94; O(l) 2.69 3.46 2.95; C(l) -1.19 5.30 1.80"}}, "notes": ["In RPBE the reactant lies above the free molecule at this structure, so barriers and rates from that state mean little there."], "doubts": ["The barrier to getting through the layer from the gas has no estimate here, and may be what limits this step."], "run_times": ["a search for a fragment's layers with the learned potential PET-MAD (136 atoms): 3,047 s on 16 vCPUs (AMD EPYC).", "anneals by molecular dynamics, and relaxations with a learned potential, and not DFT (112 atoms): 83 s on one shared H100.", "relaxations with a learned potential, and not DFT (112 atoms): 2 s on one shared H100.", "rev-vdW-DF2 relaxation of a slab in our DFT code, 5 runs (112 atoms): 79 to 211 s each on 16 vCPUs (AMD EPYC, Intel Xeon).", "rev-vdW-DF2 single point on a slab in our DFT code, with a search for lower electronic states, 4 runs (112 to 124 atoms): 76 to 1,524 s each on 16 vCPUs (AMD EPYC, Intel Xeon).", "a search for a fragment's poses with the learned potential PET-MAD (108 atoms): 868 s on 16 vCPUs (AMD EPYC).", "a search for a step's saddles with the learned potential PET-MAD, 2 runs (108 to 124 atoms): 768 to 791 s each on 16 vCPUs (AMD EPYC, Intel Xeon).", "a search for a fragment's poses among spectators with the learned potential PET-MAD (124 atoms): 700 s on 16 vCPUs (AMD EPYC).", "rev-vdW-DF2 search for a saddle and its ends in our DFT code, with the learned potential PET-MAD choosing the steps (124 atoms): 1,153 s on 16 vCPUs (AMD EPYC).", "r²SCAN+rVV10 single point on a slab in our DFT code, with a search for lower electronic states, 2 runs (112 to 124 atoms): 306 to 374 s each on 16 vCPUs (AMD EPYC).", "optB88-vdW single point on a slab in our DFT code, with a search for lower electronic states, 2 runs (112 to 124 atoms): 85 to 125 s each on 16 vCPUs (AMD EPYC, Intel Xeon).", "RPBE single point on a slab in our DFT code, with a search for lower electronic states, 2 runs (112 to 124 atoms): 60 to 149 s each on 16 vCPUs (AMD EPYC, Intel Xeon).", "rev-vdW-DF2 force constants of an adsorbate by finite differences in our DFT code, 2 runs (124 atoms): 851 to 3,177 s each on 16 vCPUs (AMD EPYC, Intel Xeon)."]}